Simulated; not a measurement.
{"formula": "In3AsSe6", "space_group": "P-1", "property": "point defect", "of": {"defect": "Se vacancy", "site": ["Se", "2i", 0.2572, 0.9506, 0.0939]}, "method": {"name": "HSE06 supercell at one k-point, with the atoms held where r²SCAN+rVV10 left them after a search in PBEsol, and corrected for its size", "program": "VASP 6.6.1, with our DFT code for the band gap and the permittivities, and pydefect 0.10.1 for the correction", "known_error": "Seven anion vacancies' levels were 0.5 eV from measured ones on average."}, "caution": "Some of these results are doubtful; see the notes after them.", "values": {"host_band_gap_eV": 1.41, "stable_charges": [2, 0], "further_charges_may_be_stable": true, "transition_levels": [{"charges": "+2/0", "above_valence_band_eV": 0.98, "below_conduction_band_eV": 0.43}]}, "structure": {"cell": {"a": 4.043, "b": 11.41, "c": 12.851, "alpha": 108.5, "beta": 92.4, "gamma": 102.27}, "sites": [["In", "2i", 0.0411, 0.1721, 0.1185], ["In", "2i", 0.2369, 0.6769, 0.2775], ["In", "2i", 0.347, 0.6409, 0.6429], ["As", "2i", 0.1261, 0.0899, 0.7663], ["Se", "2i", 0.0459, 0.192, 0.3383], ["Se", "2i", 0.2651, 0.5461, 0.4054], ["Se", "2i", 0.2572, 0.9506, 0.0939], ["Se", "2i", 0.2898, 0.3358, 0.8579], ["Se", "2i", 0.2704, 0.9144, 0.3806], ["Se", "2i", 0.3694, 0.6657, 0.8599]], "relaxed_in": "r²SCAN+rVV10", "starting_structure": "a calculated one from the Alexandria database"}, "ground_state": {"method": "r²SCAN+rVV10", "program": "our DFT code", "energy_above_hull_meV_per_atom": 35, "magnetic_order": "none"}, "notes_on_the_results": {"notes": ["Charges from +2 to 0 were calculated, in a supercell of 60 atoms whose images lie 12.1 Å apart. There, at one mean-value k-point, away from Γ, VASP relaxed nine defect structures with PBEsol, and then, with r²SCAN+rVV10, the best at each charge that the defect held. A relaxation stops, often at its first step in the second functional, once it is predicted to gain under 4 meV more in the first or 8 meV in the second, and that gain is counted. One that runs out of steps may have up to 50 meV left. The size correction (after Kumagai and Oba) uses a static permittivity of 13.2 to 18.9 by axis. Of three sites it is on the one that is lowest at a charge of +2, by 0.46 and 1.20 eV in PBEsol. Its other charges were started only there, and on another site its levels may differ. Of the six sites that Se has, only three were calculated.", "VASP then ran HSE06 on three of the defect's structures and on the perfect cell, with the atoms held. Those are the states that were stable in r²SCAN or might become so, and the hybrid hasn't tested any other charge. The valence-band top is the perfect cell's highest level, moved by r²SCAN's step from its k-point to the true top, and the gap of 1.4 eV is HSE06's by our DFT code.", "As the Fermi level rises through the gap, the defect's charge seems to go from +2 to 0. (+2/0) lies 0.98 eV above the valence-band top and 0.43 eV below the conduction-band bottom. It takes more than one electron at once (negative U), and there the charge +1 lies 0.37 eV higher by a hydrogen-like estimate. No negative state was found to be stable in the gap.", "Counting from the valence-band top, the study from r²SCAN+rVV10's energies, in the same gap, has (+2/0) at 0.81 eV.", "At a charge of +2, its nearest As (at first 2.51 Å away) moves about 0.05 Å outwards, and its 2 nearest In (at first 2.73 to 2.78 Å away) move by 0.2 to 0.4 Å outwards. At a charge of 0, its nearest As (at first 2.51 Å away) moves about 0.2 Å outwards, and its 2 nearest In (at first 2.73 to 2.78 Å away) move by up to 0.4 Å outwards and 0.5 Å inwards.", "No run was made at a negative charge, since the search stops where PBEsol shows no level of the defect's own for more electrons, so such a state isn't ruled out.", "The study in r²SCAN has these doubts, which the hybrid hasn't tested. A separate search, for the crystal's doping limits, found this defect lower, with a formation energy at the valence-band top of 3.87 eV at a charge of −2, though perhaps on another site. So a stable charge or a level may be missing or wrong here.", "The remaining notes are on the crystal's structure and ground state.", "The crystal's relaxation moved far from the starting structure.", "The crystal's strongest bonds, judged by their lengths, formed layers before its relaxation, and now form a three-dimensional network.", "At its size, the gap in r²SCAN+rVV10 is typically 20 to 40% too narrow, by our tests, and can be under half the real one."]}, "run_times": {"this_property": ["Our DFT code, r²SCAN single point, 2 runs (20 atoms): 23 s (20 k-points) and 40 s (90 k-points) on 4 vCPUs.", "Our DFT code, r²SCAN single point with band energies, 3 runs (20 atoms, 20 k-points): from 16 s (bands at 30 k-points) to 25 s (bands at 75 k-points) on 16 vCPUs, summing to 66 s.", "Our DFT code, r²SCAN single point with band energies, 2 runs (20 atoms): 33 s (48 k-points, bands at 4 k-points) and 1.9 min (20 k-points, bands at 61 k-points) on 4 vCPUs.", "Our DFT code, HSE06 single point with band energies (20 atoms, 24 k-points, bands at 6 k-points): 3.7 min on 32 vCPUs (AMD EPYC).", "Our DFT code, r²SCAN DFPT Γ-point phonons, permittivity and Born charges with their ground state (20 atoms, 32 k-points, further k-points of its own for the field's response): 5.3 min on 16 vCPUs (Intel Xeon).", "pydefect, finite-size charge corrections, 10 runs: 2 to 4 s each on 4 vCPUs, summing to 22 s.", "Its runs, timed or not, include those on the perfect crystal, and the semilocal search for the defect's structures."]}}